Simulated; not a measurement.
{"formula": "La6PtSe2S3", "space_group": "C2/m", "property": "relaxed structure and formation energy", "method": {"name": "r²SCAN+rVV10", "program": "dft"}, "notes": ["A learned potential took the relaxation's first steps, and DFT finished it. No distortion of lower symmetry was looked for, except any that an order of spins or orbitals brings, so the crystal may be unstable against one.", "The values with spin–orbit coupling rest on a further run, with no atom moved. All the others leave it out.", "The hull is built from a list of measured and predicted phases of these elements, in the same method. Most of those were relaxed by a learned potential and then loosely by DFT, which in a few left the potential's cell as it was.", "In our tests the cohesive energies of 22 transition metals missed by 0.4 eV per atom on average, and a compound carries its elements' errors in proportion.", "The states at the Fermi level are averaged over about 0.1 eV.", "A label such as La1 counts that element's sites, in the structure's order.", "The formation energy is relative to double hcp La, fcc Pt, trigonal Se and orthorhombic S₈.", "Our list of phases has no other structure of this formula, so none was compared."], "structure": {"cell": {"a": 18.565, "b": 4.177, "c": 8.477, "beta": 102.93}, "sites": [["La", "4i", 0.1635, 0, 0.5922], ["La", "4i", 0.1706, 0, 0.0772], ["La", "4i", 0.4983, 0, 0.2402], ["Pt", "2a", 0, 0, 0], ["Se", "4i", 0.3321, 0, 0.6635], ["S", "2c", 0, 0, 0.5], ["S", "4i", 0.3335, 0, 0.1672]], "relaxed_in": "r²SCAN+rVV10", "before_relaxation": {"source": "a calculated one from the Alexandria database", "space_group": "C2/m", "cell": {"a": 18.607, "b": 4.178, "c": 8.538, "beta": 103.03}, "sites": [["La", "4i", 0.1633, 0, 0.5922], ["La", "4i", 0.1704, 0, 0.0767], ["La", "4i", 0.498, 0, 0.2434], ["Pt", "2a", 0, 0, 0], ["Se", "4i", 0.3323, 0, 0.6638], ["S", "2c", 0, 0, 0.5], ["S", "4i", 0.3333, 0, 0.1671]]}}, "values": {"formation_energy_eV_per_atom": -2.169, "energy_above_hull_meV_per_atom": 29, "cohesive_energy_eV_per_atom": 6.01, "band_gap_eV": 0.0, "states_at_fermi_level_per_eV_per_atom": 0.47, "unenhanced_sommerfeld_coefficient_mJ_per_K2_per_mol_of_atoms": 1.1, "density_g_per_cm3": 6.65, "volume_Å3_per_atom": 26.7, "magnetic_order": "none", "formation_energy_with_spin_orbit_eV_per_atom": -2.165, "band_gap_with_spin_orbit_eV": 0.0, "states_at_fermi_level_with_spin_orbit_per_eV_per_atom": 0.42, "dimensions_of_bonding": 3, "is_polar": false, "nearest_neighbours_Å": {"La–S": 2.91, "La–Pt": 2.92, "La–Se": 3.02}, "neighbours": {"La1": "3 S (2 at 2.91 and 1 at 2.96 Å) and 3 Se (2 at 3.02 and 1 at 3.05 Å) [LaS₃Se₃ octahedron]", "La2": "3 S (2 at 2.93 and 1 at 2.95 Å), 2 Se at 3.04 Å and 1 Pt at 3.09 Å", "La3": "2 Pt at 2.92 Å, 3 S (1 at 2.98 and 2 at 3.03 Å) and 1 Se at 3.07 Å", "Pt": "6 La (4 at 2.92 and 2 at 3.09 Å) [octahedron]", "Se": "6 La at 3.02 to 3.07 Å", "S1": "6 La (2 at 2.96 and 4 at 3.03 Å)", "S2": "6 La at 2.91 to 2.98 Å"}, "lowest_mixture_of_other_formulas": [{"formula": "La2SeS", "space_group": "R-3m", "share_of_atoms": 0.667, "formation_energy_eV_per_atom": -2.372, "structure_is_from": "Alexandria"}, {"formula": "LaPt", "space_group": "Cmcm", "share_of_atoms": 0.167, "formation_energy_eV_per_atom": -1.237, "structure_is_from": "the Materials Project"}, {"formula": "LaS", "space_group": "Fm-3m", "share_of_atoms": 0.167, "formation_energy_eV_per_atom": -2.466, "structure_is_from": "the Materials Project"}], "energy_above_that_mixture_meV_per_atom": 29}, "notes_on_the_results": {"notes": ["Through its 3 Se and 3 S, La1 shares edges with 12 La, and corners with 6 La (La–S/Se–La 176 to 180°). Through its 2 Se and 3 S, La2 shares edges with 8 La, and corners with 9 La (La–S/Se–La 89 to 179°). Through its 1 Se and 3 S, La3 shares edges with 5 La, and corners with 10 La (La–S/Se–La 87 to 180°). That count leaves out Pt.", "No lower state came from starting with parallel or opposed spins."], "on_the_method": {"known_error": "On compounds with a large volume per atom in our tests, it missed measured formation enthalpies by 0.06 eV per atom and volumes by 1.7% on average. Its competing phases and elements may have used any of our builds. Put on one zero, their energies agreed within 0.13 meV per atom in nine of ten, but about one magnetic run in fifty ended in another state."}}, "run_times": {"relaxation_and_ground_state": ["The learned potential PET-MAD, first guess at the structure, which DFT may not use (12 atoms): 17 s on 4 vCPUs (AMD EPYC).", "r²SCAN+rVV10 single point (12 atoms, 36 k-points, spin-polarised): 29 s on 4 vCPUs (AMD EPYC).", "r²SCAN+rVV10 single point, 12 runs: from 7 s (12 atoms, 120 k-points, light settings) to 51 s (24 atoms, 60 k-points, spin-polarised, light settings) on 16 vCPUs, summing to 3.6 min.", "r²SCAN+rVV10 relaxation (12 atoms, 135 k-points, 6 steps): 19 s on 16 vCPUs (AMD EPYC).", "r²SCAN+rVV10 single point with band energies (12 atoms, 160 k-points, bands at 225 k-points): 26 s on 16 vCPUs (AMD EPYC).", "r²SCAN+rVV10 single point with density of states (12 atoms, 80 k-points, 640-point k-mesh for the density of states): 18 s on 16 vCPUs (AMD EPYC).", "r²SCAN+rVV10+SOC single point with density of states (12 atoms, 80 k-points, 640-point k-mesh for the density of states): 82 s on 16 vCPUs (Intel Xeon).", "Together these used 1.7 vCPU-hours."]}}